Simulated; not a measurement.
{"material": "NiB on β-Ga₂O₃(-201)", "family": "contacts to zinc oxide and gallium oxide", "design": {"semiconductor": "beta-Ga2O3", "face": "(-201)", "contact": "NiB"}, "name": "NiB on β-Ga₂O₃(-201)", "semiconductor": "beta-Ga2O3", "semiconductor_face": "(-201)", "contact": "NiB", "contact_structure": "relaxed from COD 9008947", "contact_space_group": "Cmcm", "spin": "none, so any magnetic order is left out", "terminating_element": null, "segregated_element": null, "method": "Periodic cells of alternating semiconductor and contact, each with two interfaces and its own orientation of the contact, which takes the strain. The learned potential PET-MAD chose each cell's endings and arrangement. The DFT code then relaxed all but the semiconductor's middle in r²SCAN (with that build's own PAW datasets, at 540 eV). That build's own runs of the bulk crystals set its energies and levels against tables of the crystals' lattices, energies of formation and HSE06 band edges. Those tables and the comparison with measurements were made beforehand, with older builds of the DFT code. A barrier joins r²SCAN's Fermi level to the bulk's HSE06 band edges through the electrostatic potential in that middle. It and the interface energy are means of the cell's two interfaces. The interface energy is against the bulk semiconductor and the strained contact, whose strain energy is the learned potential's, at the chemical potentials given, which are in the middle of any range that is left free, and against the pure element for any added atoms. That with no reservoir has each cell at the potentials that favour it least, of those that the two crystals allow. A relaxation has settled once its forces are under 0.12 eV/Å and the next step promises under 0.03 eV, or once they are under 0.35 eV/Å and two steps have gained under 0.03 eV.", "check_against_measurements": {"summary": "This method failed its comparison with measurements on such contacts. Against published electron barriers of 28 contacts on ZnO and β-Ga₂O₃, it was 0.57 eV off (root mean square), and 0.28 eV too low on average. The difference between two contacts was 0.75 eV off, which is worse than the 0.25 eV of predicting none, as it makes barriers vary with the metal far more than measured ones do. Compounds and interface energies are unchecked. That comparison came before the search was made to favour stoichiometric faces, and a rerun of most of its cases was still worse than predicting none. The calculated gaps of ZnO and β-Ga₂O₃ are only 2.50 and 4.19 eV, against a measured 3.35 (as quoted in Allen's thesis, University of Canterbury, 2008) and 4.88 (as quoted by Mock et al., Physical Review B 96, 245205, 2017), so hole barriers are probably too low. So these values are this method's, and aren't known to be a real contact's.", "properties": {}}, "notes": ["with one cell, the barrier is that of the arrangement found, and another search could give a different one", "every interface is clean and at 0 K; the search lets the outer 3 to 4 Å of each crystal mix, which for a reactive metal can take up most or all of the contact, as that may be only 11 Å thick", "the search is short and can miss the lowest arrangement, and the barriers have no image lowering or band bending", "the k-mesh is shifted to leave out the zone's centre, so states at a band's very edge aren't sampled; a negative barrier means that the Fermi level lies in the band, and its size is rough", "in choosing the cells, any more or less O than a stoichiometric face has was priced at whichever end of the semiconductor's range of chemical potentials favours it least"], "caution": "Some of these results are doubtful; see the notes after them.", "electron_barrier_eV": 0.25, "hole_barrier_eV": 3.94, "hse06_band_gap_eV": 4.19, "interface_energy_J_per_m2": null, "interface_energy_with_no_reservoir_J_per_m2": null, "values_are": "means over the cells", "cells_without_a_result": 0, "barrier_standard_error_eV": null, "barrier_standard_error_is": null, "chemical_potentials_against_the_elements_eV": {"Ga": -2.61, "O": -1.74, "Ni": -0.25, "B": -0.25}, "cells": [{"contact_face": "(021)", "contact_strains_percent": [1.0, -3.1], "area_angstrom2": 67.2, "formula": "B47Ga60Ni51O90", "electron_barrier_eV": 0.25, "hole_barrier_eV": 3.94, "interface_energy_J_per_m2": null, "rough_electron_barriers_at_the_semiconductors_upper_and_lower_faces_from_the_field_in_its_middle_eV": null, "k_mesh": [4, 4, 1], "largest_force_eV_per_angstrom": 0.041, "relaxation_settled": true, "thickest_mixed_layer_angstrom": 0.0, "contact_atoms": 98, "contact_atoms_over_3.6_angstrom_from_the_semiconductors": 60, "structure_from_the_learned_potential": {"lattice_angstrom": [[4.557, 7.369, 0.0], [-4.557, 7.369, 0.0], [-0.583, 1.61, 35.97]], "species": ["Ni", "Ni", "Ni", "Ni", "Ni", "B", "B", "B", "B", "B", "B", "B", "B", "B", "B", "Ni", "Ni", "Ni", "Ni", "Ni", "Ni", "Ni", "Ni", "Ni", "Ni", "B", "Ni", "B", "B", "B", "Ga", "Ga", "Ga", "O", "O", "O", "O", "O", "O", "O", "O", "O", "Ga", "Ga", "Ga", "Ga", "Ga", "Ga", "O", "O", "O", "O", "O", "O", "O", "O", "O", "Ga", "Ga", "Ga", "Ga", "Ga", "Ga", "O", "O", "O", "O", "O", "O", "O", "O", "O", "Ga", "Ga", "Ga", "Ga", "Ga", "Ga", "O", "O", "O", "O", "O", "O", "O", "O", "O", "Ga", "Ga", "Ga", "Ga", "Ga", "Ga", "O", "O", "O", "O", "O", "O", "O", "O", "O", "Ga", "Ga", "Ga", "Ga", "Ga", "Ga", "O", "O", "O", "O", "O", "O", "O", "O", "O", "Ga", "Ga", "Ga", "Ga", "Ga", "Ga", "O", "O", "O", "O", "O", "O", "O", "O", "O", "Ga", "Ga", "Ga", "Ga", "Ga", "Ga", "O", "O", "O", "O", "O", "O", "O", "O", "O", "Ga", "Ga", "Ga", "Ga", "Ga", "Ga", "O", "O", "O", "O", "O", "O", "O", "O", "O", "Ga", "Ga", "Ga", "Ga", "Ga", "Ga", "O", "O", "O", "O", "O", "O", "O", "O", "O", "Ga", "Ga", "Ga", "B", "B", "B", "Ni", "Ni", "Ni", "Ni", "Ni", "Ni", "Ni", "Ni", "Ni", "Ni", "B", "B", "B", "B", "B", "B", "B", "B", "B", "B", "Ni", "Ni", "Ni", "Ni", "Ni", "Ni", "Ni", "Ni", "Ni", "Ni", "B", "B", "B", "B", "B", "B", "B", "B", "B", "B", "Ni", "Ni", "Ni", "Ni", "Ni", "Ni", "Ni", "Ni", "Ni", "Ni", "B", "B", "B", "B", "B", "B", "B", "B", "B", "B", "Ni", "Ni", "Ni", "Ni", "Ni"], "cartesian_positions_angstrom": [[0.132, 7.977, -16.569], [0.153, 13.935, -16.528], [0.156, 10.92, -16.505], [0.151, 4.968, -16.497], [0.147, 2.092, -16.498], [1.447, 9.41, -15.742], [1.436, 6.49, -15.747], [-3.093, 5.029, -15.707], [-3.11, 8.027, -15.691], [1.502, 3.564, -15.637], [3.115, 9.431, -15.164], [3.149, 6.516, -15.18], [-1.427, 7.969, -15.118], [-1.428, 5.025, -15.016], [-1.358, 10.919, -14.843], [-0.204, 6.506, -14.547], [-0.178, 12.502, -14.538], [-0.112, 9.295, -14.438], [-2.672, 6.538, -14.41], [1.892, 5.081, -14.378], [-0.228, 3.488, -14.316], [1.944, 7.917, -14.31], [-0.2, 0.704, -14.275], [1.86, 10.867, -14.254], [-2.701, 9.464, -14.227], [-1.432, 4.074, -12.855], [-0.782, 10.881, -12.857], [0.278, 2.234, -12.829], [3.154, 7.686, -12.828], [1.045, 9.87, -12.756], [-1.462, 7.913, -12.657], [0.551, 13.516, -12.458], [1.064, 6.164, -12.414], [-1.473, 4.457, -11.584], [3.064, 7.33, -11.57], [-0.086, 7.3, -11.524], [-2.866, 7.257, -11.501], [0.145, 2.24, -11.481], [1.385, 9.653, -11.456], [0.004, 12.087, -11.337], [1.487, 4.776, -11.243], [-1.468, 9.615, -11.266], [0.041, 4.014, -10.288], [1.471, 11.356, -10.271], [-1.562, 11.4, -10.276], [-2.982, 8.643, -10.218], [-0.045, 8.656, -10.188], [3.052, 8.592, -10.13], [-1.515, 3.029, -9.39], [1.48, 3.038, -9.283], [0.03, 10.436, -9.267], [1.51, 8.015, -9.252], [0.03, 0.645, -9.246], [-3.008, 5.515, -9.146], [-0.044, 5.514, -9.108], [3.043, 5.54, -9.1], [-1.518, 8.072, -9.107], [1.496, 6.323, -8.474], [0.022, 13.694, -8.468], [-1.527, 6.367, -8.444], [-1.516, 2.893, -7.398], [1.518, 2.878, -7.381], [0.002, 10.26, -7.371], [1.532, 11.164, -6.916], [-0.005, 3.786, -6.91], [-1.524, 11.154, -6.902], [3.04, 8.584, -6.689], [1.511, 6.201, -6.637], [0.011, 13.567, -6.636], [-1.524, 6.199, -6.612], [-3.043, 8.585, -6.643], [0.005, 8.593, -6.644], [-1.519, 7.941, -5.588], [-0.002, 0.572, -5.597], [1.52, 7.941, -5.601], [3.035, 5.231, -5.584], [-0.004, 5.233, -5.575], [-3.035, 5.235, -5.571], [3.038, 6.977, -4.599], [0.003, 6.975, -4.588], [-3.041, 6.975, -4.586], [-1.519, 4.565, -4.593], [-0.001, 11.928, -4.608], [1.517, 4.563, -4.603], [-1.519, 9.445, -4.392], [-0.002, 2.077, -4.4], [1.521, 9.447, -4.402], [-1.519, 2.919, -3.778], [0.0, 10.288, -3.778], [1.519, 2.919, -3.778], [3.038, 6.838, -2.711], [-0.0, 6.838, -2.711], [-3.038, 6.838, -2.711], [-1.519, 7.698, -2.136], [0.0, 0.329, -2.136], [1.519, 7.698, -2.136], [3.038, 5.181, -1.928], [-0.0, 5.181, -1.928], [-3.038, 5.181, -1.928], [-1.519, 2.778, -1.917], [0.0, 10.147, -1.917], [1.519, 2.778, -1.917], [-1.519, 4.521, -0.912], [-0.0, 11.89, -0.912], [1.519, 4.521, -0.912], [-1.519, 9.18, -0.887], [0.0, 1.811, -0.887], [1.519, 9.18, -0.887], [-1.519, 10.923, 0.118], [-0.0, 3.554, 0.118], [1.519, 10.923, 0.118], [3.038, 8.52, 0.129], [-0.0, 8.52, 0.129], [-3.038, 8.52, 0.129], [-1.519, 6.003, 0.337], [0.0, 13.372, 0.337], [1.519, 6.003, 0.337], [3.038, 6.863, 0.912], [-0.0, 6.863, 0.912], [-3.038, 6.863, 0.912], [-1.519, 10.782, 1.979], [-0.0, 3.413, 1.979], [1.519, 10.782, 1.979], [-1.519, 4.273, 2.554], [-0.0, 11.642, 2.554], [1.519, 4.273, 2.554], [-1.519, 9.124, 2.762], [-0.0, 1.755, 2.762], [1.519, 9.124, 2.762], [3.038, 6.722, 2.774], [0.0, 6.722, 2.774], [-3.038, 6.722, 2.774], [3.038, 8.465, 3.778], [-0.0, 8.465, 3.778], [-3.038, 8.465, 3.778], [-1.519, 5.754, 3.804], [-0.0, 13.123, 3.804], [1.519, 5.754, 3.804], [-1.527, 7.494, 4.828], [0.011, 0.131, 4.828], [1.517, 7.504, 4.788], [3.043, 5.095, 4.836], [-0.003, 5.102, 4.838], [-3.038, 5.118, 4.858], [-1.528, 2.568, 5.05], [0.012, 9.924, 5.074], [1.518, 2.559, 5.095], [-1.51, 10.806, 5.61], [-0.012, 3.441, 5.606], [1.524, 10.819, 5.598], [1.522, 7.362, 6.62], [-1.537, 7.334, 6.675], [-4.544, 7.375, 6.68], [3.032, 8.208, 7.225], [-0.013, 8.164, 7.259], [1.531, 5.679, 7.308], [-3.019, 8.209, 7.347], [-0.037, 13.057, 7.447], [-1.479, 5.653, 7.46], [-0.099, 3.275, 7.488], [-1.43, 10.614, 7.501], [1.518, 10.714, 7.507], [-3.049, 5.112, 8.363], [0.04, 9.664, 8.394], [0.106, 5.043, 8.424], [2.95, 5.047, 8.447], [3.043, 9.614, 8.516], [1.45, 2.394, 8.548], [1.513, 4.115, 9.377], [1.479, 8.978, 9.417], [-0.003, 1.599, 9.538], [0.024, 11.49, 9.616], [3.06, 6.507, 9.682], [-2.992, 6.454, 9.699], [0.006, 6.458, 9.712], [-1.571, 3.952, 9.737], [-1.509, 9.177, 9.733], [1.535, 7.353, 10.352], [-4.524, 7.332, 10.413], [-1.473, 6.65, 10.778], [0.037, 11.289, 10.901], [-1.773, 3.875, 11.038], [-1.589, 9.421, 11.042], [1.293, 11.054, 12.373], [1.338, 2.209, 12.386], [-1.114, 10.882, 12.432], [1.284, 5.197, 12.422], [-3.28, 6.695, 12.502], [1.287, 8.063, 12.54], [-1.201, 2.328, 12.56], [3.4, 6.707, 12.581], [-1.241, 5.08, 12.611], [-1.204, 8.174, 12.608], [-0.006, 12.546, 13.044], [0.0, 0.813, 13.087], [0.076, 3.694, 13.117], [-0.001, 6.608, 13.143], [0.09, 9.531, 13.28], [1.744, 3.696, 13.708], [1.735, 6.599, 13.782], [1.76, 9.584, 13.808], [-2.901, 5.177, 13.805], [-2.874, 8.16, 13.806], [3.028, 5.124, 14.548], [-1.547, 6.637, 14.622], [3.032, 8.136, 14.642], [-1.518, 9.607, 14.666], [-1.539, 3.71, 14.692], [0.51, 5.159, 14.819], [0.521, 2.259, 14.797], [-4.044, 6.653, 14.859], [0.521, 11.06, 14.779], [0.516, 8.081, 14.858], [-2.745, 5.174, 15.603], [1.828, 9.592, 15.613], [1.834, 6.616, 15.584], [1.821, 3.704, 15.572], [-2.744, 8.131, 15.596], [-1.056, 5.174, 16.152], [-1.041, 2.227, 16.145], [3.502, 6.639, 16.134], [-1.054, 11.077, 16.127], [-1.063, 8.102, 16.144], [0.259, 12.528, 16.932], [0.263, 9.597, 16.925], [0.271, 6.629, 16.949], [0.27, 3.704, 16.952], [0.269, 0.757, 16.946], [2.32, 5.164, 17.126], [-2.239, 9.606, 17.132], [-2.247, 6.627, 17.13], [-2.239, 3.703, 17.147], [2.316, 8.116, 17.119], [-0.916, 5.17, 17.948], [-0.916, 2.227, 17.928], [3.64, 6.637, 17.925], [-0.936, 11.077, 17.925], [-0.928, 8.102, 17.92], [0.775, 5.16, 18.501], [0.77, 2.25, 18.474], [-3.807, 6.64, 18.473], [0.744, 11.071, 18.447], [0.745, 8.09, 18.447], [-2.484, 5.162, 19.298], [2.061, 9.58, 19.228], [2.087, 6.642, 19.234], [2.082, 3.723, 19.318], [-2.489, 8.102, 19.211]]}, "structure_relaxed_in_r2scan": {"lattice_angstrom": [[4.557, 7.369, 0.0], [-4.557, 7.369, 0.0], [-0.584, 1.666, 35.945]], "species": ["Ni", "Ni", "Ni", "Ni", "Ni", "B", "B", "B", "B", "B", "B", "B", "B", "B", "B", "Ni", "Ni", "Ni", "Ni", "Ni", "Ni", "Ni", "Ni", "Ni", "Ni", "B", "Ni", "B", "B", "B", "Ga", "Ga", "Ga", "O", "O", "O", "O", "O", "O", "O", "O", "O", "Ga", "Ga", "Ga", "Ga", "Ga", "Ga", "O", "O", "O", "O", "O", "O", "O", "O", "O", "Ga", "Ga", "Ga", "Ga", "Ga", "Ga", "O", "O", "O", "O", "O", "O", "O", "O", "O", "Ga", "Ga", "Ga", "Ga", "Ga", "Ga", "O", "O", "O", "O", "O", "O", "O", "O", "O", "Ga", "Ga", "Ga", "Ga", "Ga", "Ga", "O", "O", "O", "O", "O", "O", "O", "O", "O", "Ga", "Ga", "Ga", "Ga", "Ga", "Ga", "O", "O", "O", "O", "O", "O", "O", "O", "O", "Ga", "Ga", "Ga", "Ga", "Ga", "Ga", "O", "O", "O", "O", "O", "O", "O", "O", "O", "Ga", "Ga", "Ga", "Ga", "Ga", "Ga", "O", "O", "O", "O", "O", "O", "O", "O", "O", "Ga", "Ga", "Ga", "Ga", "Ga", "Ga", "O", "O", "O", "O", "O", "O", "O", "O", "O", "Ga", "Ga", "Ga", "Ga", "Ga", "Ga", "O", "O", "O", "O", "O", "O", "O", "O", "O", "Ga", "Ga", "Ga", "B", "B", "B", "Ni", "Ni", "Ni", "Ni", "Ni", "Ni", "Ni", "Ni", "Ni", "Ni", "B", "B", "B", "B", "B", "B", "B", "B", "B", "B", "Ni", "Ni", "Ni", "Ni", "Ni", "Ni", "Ni", "Ni", "Ni", "Ni", "B", "B", "B", "B", "B", "B", "B", "B", "B", "B", "Ni", "Ni", "Ni", "Ni", "Ni", "Ni", "Ni", "Ni", "Ni", "Ni", "B", "B", "B", "B", "B", "B", "B", "B", "B", "B", "Ni", "Ni", "Ni", "Ni", "Ni"], "cartesian_positions_angstrom": [[0.122, 7.916, -16.539], [0.142, 13.895, -16.493], [0.134, 10.872, -16.494], [0.135, 4.931, -16.473], [0.125, 2.047, -16.471], [1.443, 9.361, -15.736], [1.438, 6.446, -15.734], [-3.105, 4.967, -15.716], [-3.108, 7.993, -15.678], [1.48, 3.521, -15.648], [3.109, 9.387, -15.146], [3.146, 6.454, -15.156], [-1.444, 7.943, -15.1], [-1.441, 4.987, -15.032], [-1.378, 10.865, -14.897], [-0.21, 6.455, -14.528], [-0.185, 12.413, -14.523], [-0.103, 9.26, -14.425], [-2.67, 6.462, -14.404], [1.902, 5.026, -14.346], [-0.236, 3.495, -14.314], [1.946, 7.872, -14.277], [-0.192, 0.646, -14.274], [1.881, 10.832, -14.234], [-2.709, 9.46, -14.181], [-1.453, 4.095, -12.854], [-0.803, 10.82, -12.853], [0.309, 2.242, -12.828], [3.161, 7.682, -12.81], [1.06, 9.844, -12.744], [-1.451, 7.748, -12.734], [0.542, 13.543, -12.493], [1.052, 6.195, -12.449], [-1.487, 4.467, -11.556], [3.068, 7.353, -11.535], [-0.098, 7.308, -11.482], [-2.858, 7.27, -11.485], [0.152, 2.268, -11.466], [1.394, 9.653, -11.417], [0.006, 12.11, -11.321], [1.476, 4.843, -11.206], [-1.468, 9.702, -11.186], [0.036, 4.037, -10.311], [1.475, 11.384, -10.298], [-1.563, 11.447, -10.311], [-2.97, 8.682, -10.252], [-0.049, 8.694, -10.201], [3.044, 8.629, -10.149], [-1.511, 3.046, -9.362], [1.456, 3.069, -9.266], [0.074, 10.455, -9.236], [1.516, 8.033, -9.225], [0.026, 0.672, -9.237], [-3.008, 5.516, -9.111], [-0.052, 5.506, -9.065], [3.046, 5.528, -9.055], [-1.521, 8.111, -9.08], [1.493, 6.336, -8.499], [0.024, 13.721, -8.49], [-1.53, 6.398, -8.466], [-1.514, 2.912, -7.426], [1.517, 2.891, -7.406], [0.01, 10.276, -7.386], [1.539, 11.153, -6.859], [-0.004, 3.771, -6.858], [-1.522, 11.136, -6.856], [3.041, 8.62, -6.648], [1.512, 6.21, -6.632], [0.011, 13.58, -6.631], [-1.523, 6.213, -6.607], [-3.042, 8.616, -6.606], [0.007, 8.623, -6.604], [-1.517, 7.952, -5.599], [-0.002, 0.583, -5.608], [1.523, 7.951, -5.612], [3.037, 5.239, -5.594], [-0.001, 5.242, -5.582], [-3.031, 5.245, -5.576], [3.039, 6.981, -4.588], [0.004, 6.978, -4.577], [-3.042, 6.979, -4.575], [-1.515, 4.575, -4.569], [-0.0, 11.937, -4.591], [1.52, 4.571, -4.584], [-1.519, 9.432, -4.357], [-0.002, 2.065, -4.363], [1.521, 9.434, -4.365], [-1.519, 2.919, -3.778], [0.0, 10.288, -3.778], [1.519, 2.919, -3.778], [3.038, 6.838, -2.711], [0.0, 6.838, -2.711], [-3.038, 6.838, -2.711], [-1.519, 7.698, -2.136], [0.0, 0.329, -2.136], [1.519, 7.698, -2.136], [3.038, 5.181, -1.928], [0.0, 5.181, -1.928], [-3.038, 5.181, -1.928], [-1.519, 2.778, -1.917], [0.0, 10.147, -1.917], [1.519, 2.778, -1.917], [-1.519, 4.521, -0.912], [0.0, 11.89, -0.912], [1.519, 4.521, -0.912], [-1.519, 9.18, -0.887], [0.0, 1.811, -0.887], [1.519, 9.18, -0.887], [-1.519, 10.923, 0.118], [0.0, 3.554, 0.118], [1.519, 10.923, 0.118], [3.038, 8.52, 0.129], [0.0, 8.52, 0.129], [-3.038, 8.52, 0.129], [-1.519, 6.003, 0.337], [0.0, 13.372, 0.337], [1.519, 6.003, 0.337], [3.038, 6.863, 0.912], [0.0, 6.863, 0.912], [-3.038, 6.863, 0.912], [-1.519, 10.782, 1.979], [0.0, 3.413, 1.979], [1.519, 10.782, 1.979], [-1.519, 4.273, 2.554], [0.0, 11.642, 2.554], [1.519, 4.273, 2.554], [-1.519, 9.124, 2.762], [0.0, 1.755, 2.762], [1.519, 9.124, 2.762], [3.038, 6.722, 2.774], [0.0, 6.722, 2.774], [-3.038, 6.722, 2.774], [3.038, 8.465, 3.778], [0.0, 8.465, 3.778], [-3.038, 8.465, 3.778], [-1.519, 5.754, 3.804], [0.0, 13.123, 3.804], [1.519, 5.754, 3.804], [-1.527, 7.492, 4.816], [0.01, 0.13, 4.817], [1.515, 7.504, 4.779], [3.043, 5.075, 4.799], [-0.004, 5.082, 4.801], [-3.038, 5.097, 4.821], [-1.53, 2.587, 5.012], [0.012, 9.942, 5.034], [1.516, 2.576, 5.055], [-1.51, 10.798, 5.618], [-0.015, 3.436, 5.615], [1.522, 10.814, 5.615], [1.518, 7.363, 6.634], [-1.538, 7.323, 6.685], [-4.544, 7.372, 6.695], [3.031, 8.226, 7.184], [-0.021, 8.182, 7.227], [1.525, 5.665, 7.271], [-3.016, 8.226, 7.306], [-0.023, 13.044, 7.417], [-1.487, 5.63, 7.419], [-0.103, 3.267, 7.476], [-1.425, 10.609, 7.485], [1.51, 10.7, 7.5], [-3.043, 5.096, 8.377], [0.034, 9.653, 8.421], [0.1, 5.033, 8.415], [2.952, 5.04, 8.435], [3.042, 9.594, 8.537], [1.45, 2.379, 8.569], [1.512, 4.112, 9.339], [1.478, 8.936, 9.393], [0.001, 1.563, 9.498], [0.024, 11.481, 9.6], [3.059, 6.518, 9.61], [-2.966, 6.466, 9.658], [-0.003, 6.463, 9.655], [-1.572, 3.934, 9.717], [-1.508, 9.194, 9.728], [1.536, 7.307, 10.362], [-4.525, 7.292, 10.425], [-1.452, 6.617, 10.792], [0.042, 11.292, 10.902], [-1.753, 3.849, 11.041], [-1.584, 9.409, 11.059], [1.288, 11.07, 12.361], [1.361, 2.207, 12.377], [-1.118, 10.918, 12.434], [1.286, 5.209, 12.426], [-3.296, 6.722, 12.475], [1.278, 8.062, 12.528], [-1.198, 2.366, 12.557], [3.403, 6.728, 12.577], [-1.243, 5.064, 12.602], [-1.197, 8.168, 12.601], [0.013, 12.567, 13.049], [0.004, 0.836, 13.088], [0.103, 3.705, 13.131], [-0.01, 6.606, 13.116], [0.094, 9.542, 13.253], [1.769, 3.696, 13.714], [1.74, 6.606, 13.786], [1.765, 9.596, 13.794], [-2.895, 5.192, 13.804], [-2.865, 8.159, 13.816], [3.036, 5.133, 14.52], [-1.547, 6.645, 14.622], [3.03, 8.155, 14.615], [-1.513, 9.607, 14.654], [-1.535, 3.723, 14.692], [0.513, 5.161, 14.801], [0.527, 2.271, 14.773], [-4.047, 6.673, 14.829], [0.518, 11.06, 14.748], [0.519, 8.084, 14.836], [-2.737, 5.186, 15.596], [1.835, 9.6, 15.601], [1.846, 6.624, 15.584], [1.831, 3.712, 15.573], [-2.728, 8.133, 15.596], [-1.059, 5.182, 16.154], [-1.047, 2.235, 16.138], [3.501, 6.648, 16.123], [-1.057, 11.085, 16.123], [-1.062, 8.103, 16.143], [0.258, 12.537, 16.888], [0.262, 9.597, 16.886], [0.27, 6.636, 16.91], [0.274, 3.71, 16.928], [0.269, 0.769, 16.902], [2.316, 5.174, 17.141], [-2.24, 9.606, 17.145], [-2.255, 6.636, 17.148], [-2.25, 3.708, 17.148], [2.31, 8.126, 17.135], [-0.913, 5.178, 17.935], [-0.915, 2.236, 17.912], [3.642, 6.651, 17.905], [-0.93, 11.082, 17.911], [-0.926, 8.105, 17.911], [0.759, 5.169, 18.483], [0.751, 2.262, 18.464], [-3.83, 6.649, 18.452], [0.733, 11.076, 18.438], [0.731, 8.103, 18.436], [-2.497, 5.168, 19.281], [2.056, 9.584, 19.224], [2.077, 6.661, 19.217], [2.08, 3.729, 19.32], [-2.506, 8.116, 19.193]]}}], "notes_on_the_results": {"why_null": "Values of barrier_standard_error_eV, barrier_standard_error_is, rough_electron_barriers_at_the_semiconductors_upper_and_lower_faces_from_the_field_in_its_middle_eV, interface_energy_J_per_m2 and interface_energy_with_no_reservoir_J_per_m2 that aren't known to be sound are left out.", "notes": ["at electron barriers under 0.31 eV the Fermi level is inside r²SCAN's own conduction band, whose electrons may hold the barrier up", "the search could add or remove atoms at the chemical potentials given, as if from a reservoir", "the valence edge is the highest level on the k-mesh, without spin–orbit coupling, so the gap and the hole barrier may be a little over this method's converged values"]}, "run_times": ["structure search with the learned potential PET-MAD (248 atoms): 1,310 s on 16 vCPUs (AMD EPYC).", "r²SCAN relaxation of a contact's cell (248 atoms): 873 s on 16 vCPUs (Intel Xeon).", "r²SCAN single point of a contact's cell (248 atoms): 171 s on 32 vCPUs (Intel Xeon).", "r²SCAN single point of the bulk semiconductor in the DFT code (10 atoms): 6 s on 16 vCPUs (AMD EPYC).", "r²SCAN single points of the bulk references in the DFT code, 6 runs (1 to 12 atoms): 6 to 11 s each on 8 vCPUs (AMD EPYC, Intel Xeon)."]}